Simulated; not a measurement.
{"formula": "CoAl", "space_group": "Pm-3m", "property": "magnetic ground state among collinear orders", "method": {"name": "r²SCAN", "program": "dft", "known_error": "On metals of V to Ni other than oxides and halides in our tests, it told rightly whether a magnet has a net moment or is an antiferromagnet in 82 of 96, made strong magnets' net moments 14% too large on average, and gave moments to 13 of 22 that have no magnetic order."}, "notes": ["The moments are spins alone, and a site's is that within a sphere whose radius is about 0.4 of its atom's shortest bond.", "r²SCAN can give a metal moments that are too large, or that the real one lacks, and can choose the wrong order."], "caution": "Some of these results are doubtful; see the notes after them.", "structure": {"cell": {"a": 2.834}, "sites": [["Co", "1a", 0, 0, 0], ["Al", "1b", 0.5, 0.5, 0.5]], "relaxed_in": "r²SCAN", "starting_structure": "a calculated one from the Materials Project"}, "values": {"magnetic_order": "antiferromagnetic", "kind_of_order_is_decided_in_this_method": true, "net_moment_μB_per_formula_unit": 0.0, "site_moments_μB": {"Co": [0.59, -0.59]}, "list_of_orders": [{"order": "the ground state's order (spins opposed in 2/3 of the Co–Co pairs at 2.82 Å)", "energy_meV_per_magnetic_atom": -14.7}, {"order": "spins opposed in 1/3 of the Co–Co pairs at 2.82 Å (0.4 μB on Co)", "energy_meV_per_magnetic_atom": -14.2}, {"order": "spins opposed in half of the Co–Co pairs at 2.82 Å (0.4 μB on Co)", "energy_meV_per_magnetic_atom": -10.4}, {"order": "parallel spins (0.2 μB on Co)", "energy_meV_per_magnetic_atom": 0}]}, "ground_state": {"method": "r²SCAN", "program": "dft", "energy_above_hull_meV_per_atom": 0}, "notes_on_the_results": {"notes": ["By their coarse meshes of k-points, the list's energies can be several meV off.", "Spins are opposed in 2/3 of the Co–Co pairs at 2.83 Å and in 2/3 at 4.01 Å. The spins form alternating (110) layers, 2.0 Å apart.", "This is the lowest state found from six collinear starts. The list's distances and energies, per Co, are from rougher runs with fewer k-points, on the structure relaxed from parallel spins. With the two compared states relaxed and with the full k-points, this state lies 21 meV per Co below parallel spins. The list leaves out the state without moments, which lies at +0.5.", "In its magnetic order, a distortion strains the crystal by up to 1.7%, which is averaged out in the structure that is given."]}}